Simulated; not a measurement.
{"formula": "IrSiS", "space_group": "P2_1/c", "property": "spin–orbit splittings at the band edges", "method": {"name": "r²SCAN with spin–orbit coupling", "program": "dft", "known_error": "In our tests on 11 semiconductors with no atom heavier than tellurium, r²SCAN's split-off energies were typically 5% under the measured ones (in Carrier and Wei, arXiv:cond-mat/0403409), while its gaps are usually too narrow, and its spin splittings have had only one test against measurement (Sakano et al., arXiv:1205.3005)."}, "notes": ["The bands, and so the gap, were made self-consistent with spin–orbit coupling, with no atom moved.", "The crystal has an inversion, which with time reversal keeps every level twofold, so no band's spins are split.", "Coordinates of k are in the reciprocal axes of the conventional cell.", "The remaining notes are on the crystal's structure and ground state.", "The gap in r²SCAN is typically 20 to 30% too narrow, by our tests."], "values": {"r²SCAN_gap_without_the_coupling_eV": 1.29, "r²SCAN_gap_with_the_coupling_eV": 1.21, "valence_top_at": "zone-boundary point k = (0, 0.5, 0.5)", "conduction_bottom_at": "Γ", "valence_spin_splitting_meV": 0, "valence_spin_splitting_coefficient_α_eV_Å": 0, "conduction_spin_splitting_meV": 0, "conduction_spin_splitting_coefficient_α_eV_Å": 0}, "structure": {"cell": {"a": 5.861, "b": 5.896, "c": 5.954, "beta": 111.6}, "sites": [["Ir", "4e", 0.2283, 0.005, 0.2079], ["Si", "4e", 0.1606, 0.1304, 0.8164], ["S", "4e", 0.3392, 0.6126, 0.1355]], "relaxed_in": "r²SCAN", "starting_structure": "a guess, made by putting other elements into another crystal's structure, and relaxing or resizing it with learned potentials"}, "ground_state": {"method": "r²SCAN", "program": "dft", "energy_above_hull_meV_per_atom": 0, "magnetic_order": "none"}, "notes_on_the_results": {"notes": ["Without the coupling, neither edge is a threefold level that lies clear of the other bands, so no split-off energy is given."]}, "run_times": {"this_property": ["r²SCAN+SOC single point with band energies (12 atoms, 48 k-points, with a search for the band edges over many further k-points): 13 s on 16 vCPUs (AMD EPYC)."]}}